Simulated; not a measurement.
{"formula": "Ir3Cu", "space_group": "C2/m", "property": "relaxed structure and formation energy", "method": {"name": "r²SCAN", "program": "dft", "known_error": "On alloys and other crystals with few anions or none in our tests, it missed measured formation enthalpies by 0.05 eV per atom and volumes by 1.5% on average. Its competing phases and elements may have used any of our builds. Put on one zero, their energies agreed within 0.13 meV per atom in nine of ten, but about one magnetic run in fifty ended in another state."}, "notes": ["A learned potential took the relaxation's first steps, and DFT finished it. No distortion of lower symmetry was looked for, except any that an order of spins or orbitals brings, so the crystal may be unstable against one.", "The values with spin–orbit coupling rest on a further run, with no atom moved. All the others leave it out.", "The hull is built from a list of measured and predicted phases of these elements, in the same method. Most of those were relaxed by a learned potential and then loosely by DFT, which in a few left the potential's cell as it was.", "In our tests the cohesive energies of 22 transition metals missed by 0.4 eV per atom on average, and a compound carries its elements' errors in proportion.", "The states at the Fermi level are averaged over about 0.1 eV.", "A label such as Ir1 counts that element's sites, in the structure's order.", "The formation energy is relative to fcc Ir and fcc Cu.", "Our list of phases has no other structure of this formula, so none was compared."], "values": {"formation_energy_eV_per_atom": 0.055, "energy_above_hull_meV_per_atom": 55, "cohesive_energy_eV_per_atom": 6.26, "band_gap_eV": 0.0, "states_at_fermi_level_per_eV_per_atom": 0.69, "unenhanced_sommerfeld_coefficient_mJ_per_K2_per_mol_of_atoms": 1.62, "density_g_per_cm3": 19.45, "volume_Å3_per_atom": 13.67, "magnetic_order": "none", "formation_energy_with_spin_orbit_eV_per_atom": 0.05, "band_gap_with_spin_orbit_eV": 0.0, "states_at_fermi_level_with_spin_orbit_per_eV_per_atom": 0.73, "dimensions_of_bonding": 3, "is_polar": false, "nearest_neighbours_Å": {"Ir–Cu": 2.64, "Ir–Ir": 2.66}, "neighbours": {"Ir1": "8 Ir (4 at 2.66, 2 at 2.69 and 2 at 2.71 Å) and 4 Cu at 2.69 Å [cuboctahedron]", "Ir2": "3 Cu (1 at 2.64 and 2 at 2.69 Å) and 9 Ir (4 at 2.66, 1 at 2.69 and 4 at 2.71 Å) [cuboctahedron]", "Cu": "10 Ir (2 at 2.64 and 8 at 2.69 Å) and 2 Cu at 2.71 Å [cuboctahedron]"}, "lowest_mixture_of_other_formulas": [{"formula": "Ir", "share_of_atoms": 0.75}, {"formula": "Cu", "share_of_atoms": 0.25}], "energy_above_that_mixture_meV_per_atom": 55}, "structure": {"cell": {"a": 8.834, "b": 2.711, "c": 4.636, "beta": 99.97}, "sites": [["Ir", "2a", 0, 0, 0], ["Ir", "4i", 0.2525, 0, 0.7478], ["Cu", "2d", 0, 0.5, 0.5]], "relaxed_in": "r²SCAN", "before_relaxation": {"source": "a calculated one from the Alexandria database", "space_group": "C2/m", "cell": {"a": 8.917, "b": 2.735, "c": 4.675, "beta": 99.92}, "sites": [["Ir", "2a", 0, 0, 0], ["Ir", "4i", 0.2527, 0, 0.7481], ["Cu", "2d", 0, 0.5, 0.5]]}}, "notes_on_the_results": {"notes": ["No lower state came from starting with parallel or opposed spins."]}, "run_times": {"relaxation_and_ground_state": ["The learned potential PET-MAD, first guess at the structure, which DFT may not use (4 atoms): 13 s on 4 vCPUs (Intel Xeon).", "r²SCAN single point, 11 runs: from 9 s (4 atoms, 648 k-points, light settings) to 34 s (8 atoms, 324 k-points, spin-polarised, light settings) on 4 vCPUs (Intel Xeon), summing to 3.8 min.", "r²SCAN relaxation, 2 runs (4 atoms, 5 steps): 4 s (768 k-points) and 38 s (3,960 k-points) on 16 vCPUs.", "r²SCAN single point with band energies (4 atoms, 900 k-points, bands at 1,059 k-points): 10 s on 16 vCPUs (Intel Xeon).", "r²SCAN single point with density of states (4 atoms, 3,087 k-points): 7 s on 16 vCPUs (AMD EPYC).", "r²SCAN+SOC single point with density of states (4 atoms, 3,087 k-points): 66 s on 16 vCPUs (Intel Xeon).", "Together these used 49 vCPU-minutes."]}}